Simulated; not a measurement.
{"formula": "CaIrSi2", "space_group": "Cmcm", "property": "electric field gradients and quadrupole couplings", "method": {"name": "r²SCAN", "program": "dft", "known_error": "These runs use's own PAW data, which differ from the ground state's."}, "notes": ["The gradients are for atoms at rest. Vzz is the tensor's principal value of largest size. A coupling is the size of eQVzz/h, for the isotope's tabulated quadrupole moment Q (Stone, IAEA, INDC(NDS)-0833, 2021). A site's number counts its element's sites in the structure's order.", "Spin–orbit coupling is left out, which can move the gradients at and beside Ir. In our tests it moved some heavy elements' by next to nothing, and Bi's in Bi₂Se₃ by over half."], "caution": "Some of these results are doubtful; see the notes after them.", "values": {"sites": {"Ca": {"Vzz_1e21_V_per_m2": 1.97, "asymmetry": 0.11, "isotope": "43Ca", "quadrupole_coupling_size_MHz": 1.94, "highest_NQR_line_MHz": 0.416}, "Ir": {"Vzz_1e21_V_per_m2": 17.2, "asymmetry": 0.67, "Vzz_axis": "along c", "isotope": "191Ir", "quadrupole_coupling_size_MHz": 339, "highest_NQR_line_MHz": 182}, "Si1": {"Vzz_1e21_V_per_m2": -2.23, "asymmetry": 0.6}, "Si2": {"Vzz_1e21_V_per_m2": -1.81, "asymmetry": 0.91}}}, "structure": {"cell": {"a": 4.313, "b": 17.339, "c": 3.911}, "sites": [["Ca", "4c", 0, 0.1047, 0.25], ["Ir", "4c", 0, 0.3235, 0.25], ["Si", "4c", 0, 0.4604, 0.25], ["Si", "4c", 0, 0.7544, 0.25]], "relaxed_in": "r²SCAN", "starting_structure": "a calculated one from the Open Quantum Materials Database"}, "ground_state": {"method": "r²SCAN", "program": "dft", "energy_above_hull_meV_per_atom": 19, "magnetic_order": "none"}, "notes_on_the_results": {"notes": ["By Löwdin's projections in the DFT code, Ir's d orbitals hold 8.18 electrons, and dxy + dx²−y² − (dxz + dyz)/2 − dz² is −0.04, with z along the axis of Vzz. These counts move charge from anions to cations, so they compare only between sites with like neighbours, and to about 0.03 electron. A positive imbalance makes Vzz more positive, but uneven p orbitals, which aren't counted, often outweigh it.", "The gradient at Ir is less sure than the known error says.", "At Ca, Si1 and Si2, a coarser mesh of k-points may change the gradient by up to a quarter, or by 0.04 × 10²¹ V/m² where it is small.", "Where the asymmetry is near 1, Vzz's sign and axis say little.", "The remaining notes are on the crystal's structure and ground state.", "Learned potentials relaxed some other structures of this formula and put them higher, and DFT didn't calculate them, so one may still be lower."]}, "run_times": {"this_property": ["r²SCAN single point with electric field gradients (8 atoms, 2,816 k-points): 2.1 min on 4 vCPUs (Intel Xeon).", "r²SCAN single point with electric field gradients on a coarser k-mesh as a check (8 atoms, 1,200 k-points): 25 s on 4 vCPUs (Intel Xeon).", "r²SCAN single point (8 atoms, 576 k-points): 18 s on 4 vCPUs (AMD EPYC).", "Together these used 11 vCPU-minutes."]}}